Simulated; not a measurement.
{"defect": "a dangling bond on Si, backed by three N", "passivant": "Cl", "place": "2.0 Å into the amorphous Si₃N₄ from interface 1, Si₃N₄ under SiO₂", "stack": "SiO₂ on Si₃N₄", "series": ["one dangling bond's passivants (at H95, a dangling bond on Si, backed by three N) in a stack of SiO₂ on Si₃N₄, by the passivant", "Cl on the dangling bonds in a stack of SiO₂ on Si₃N₄"], "model": "The clean cell has 264 atoms and is 11.3 × 11.3 Å in the plane. It repeats 14 Å of amorphous Si₃N₄ and 12 Å of amorphous SiO₂, with no vacuum. The two glasses are one small, fully bonded network, of about 2.8 g/cm³ in the nitride and 2.3 in the oxide. 7% of the nitride's atoms are H, which its band edges and permittivity leave out. The cell is one of 48 networks that were annealed by switching bonds under a model of springs, with 11 H atoms on chosen sorts of site. The learned potential PET-MAD relaxed the lowest, and r²SCAN chose among eight for a low energy, a clean gap and a usual density. The cell was aged until 47 anneals and pushes with PET-MAD proposed nothing that r²SCAN put 0.01 eV lower. r²SCAN then relaxed its atoms and its period. A real interface has many local structures, and this is only one.", "method": "Plane-wave PAW DFT in our DFT code, with waves that fade out about a cutoff of 510 eV and end at 561, the one k-point (¼, ¼, ¼) and 0.01 eV of Gaussian smearing. The meta-GGA r²SCAN and the screened hybrid HSE06 each relaxed all the atoms, at a fixed lattice. The learned potential PET-MAD, which knows no charge, relaxed 12 starts of the bare defect and 40 with the passivant, and proposed their forms. Rough neutral single points, and then the relaxed states' orbitals, suggested which charges could be stable with the Fermi level between about -0.3 and 4.7 eV on HSE06's scale below. No charge past ±4 was tried, nor past ±2 in a cell that differs from the clean one only by an O atom or an added H. r²SCAN relaxed the likeliest forms, and any that were built by rule, with the charge +1, 0 or −1 when bare and 0 with the passivant. In each charge that the passivated one held, it also relaxed any new form among the lowest two that another learned potential found from those forms and 32 or more distortions. For the passivated defect that search had two rounds, whose starts and forms are counted together, repeats included. The second had more and other distortions, and handed up to twice as many forms to r²SCAN. HSE06 relaxed the lowest of them, and further starts. Each charge's lowest state was then solved again with a free spin and a search for lower electronic states. A charge counts only if it stays at the defect, and its periodic images are removed by this study's own solution of Komsa and Pasquarello's model for layered dielectrics. The single points are only of the charges that HSE06 holds. So small a cell can't show a shallow level. A layer's band edges are calculated apart, in the same functional on a k-mesh, and lined up by the potential at its inner atoms. They are the bulk material's, and lack a thin layer's confinement, though a monolayer's are those of the lone sheet. A crystal's have r²SCAN's shift from spin–orbit coupling, which nothing else has, and a glass's lie in the tails of its bands. No energy has vibrations or temperature.", "known_errors": "Against 10 measured activation energies of H₂'s reaction with dangling bonds and of the H's loss, with zero-point terms, HSE06 was 0.35 eV off on average (16% of their size). That missed our marks, but beat predicting no change between like cases. The others' mean misses were: HISS 0.36 eV (17%), r²SCAN 0.39 eV (18%). At the Si and Ge of a channel, its barriers counted from H₂ in the gas were on average 0.33 eV too low (21%), and its energies to free an H atom 0.48 eV too high (18%). Some of the measured barriers count from H₂ dissolved in the oxide, which could move that first error by 0.1 eV (6%) either way. Those are all in Si, SiGe, SiC or SiO₂, and no other material's, passivant's or step's energy was checked. r²SCAN's anharmonic X–H stretches were on average 2.6% from 12 measured ones, some of them on free surfaces. That failed our check, as it did no better between like cases than predicting no change. Against 10 measured levels of dangling bonds at Si and SiC under SiO₂, HSE06 was 0.58 eV off on average (28% of the gap). That failed our check, as it did no better between like cases than predicting no change. On Si its +1/0 levels were on average 0.31 eV too low (28%), and its 0/−1 levels 0.13 eV too high (12%). On SiC those of a C adatom over a second-layer C, which may not be the measured centre, were 2.01 eV too high (62%). Against 46 measured levels of main-group defects in bulk crystals, placed in the middle of such stacks' channels, HSE06 gave a value for 43, and was 0.13 eV off on average (7% of the gap). That missed our marks, but beat predicting no change between like cases. Against 24 measured levels of transition metals placed likewise, HSE06 was 0.18 eV off on average (13% of the gap). That passed our check. Against 9 measured levels in insulators, which are less surely assigned, HSE06 gave a value for 7, and was 0.54 eV off on average (8% of the insulator's calculated gap), mostly too low. That missed our marks, but beat predicting no change between like cases. Against 36 measured valence offsets at insulators, HSE06 was 0.73 eV off on average (36% of their size), mostly too low. That missed our marks, but beat predicting no change between like cases. HSE06's isotropic hyperfine couplings were a median of 22% from 9 measured ones. That missed our marks, but beat predicting no change between like cases. This stack's HSE06 barrier for holes from amorphous Si₃N₄ into amorphous SiO₂, as a mean over its interfaces, is 0.28 eV (11%) under one laboratory's measurement. At the nitride's K centre (a dangling bond on Si with three N behind it), HSE06 had the neutral's spin on that Si, as measured, at 6 of 6 sites, and the measured negative U at 2 of 6 sites (with no value at 1). The mean of its two levels was 1.22 eV too low (27% of the gap). This is no independent check. A 4×4 k-mesh moved r²SCAN's formation energies of seven defects by up to 0.03 eV (about 1%) in a stack on Si that is 12 Å wide, and a Si vacancy's by 0.18 eV (about 5%) in one of 11 Å. The search for forms had one round unless the method says two, and it can miss a lower one, above all in a glass. After one round, a harder search put some charge over 0.1 eV lower in r²SCAN in 18 of 70 random defects, by 0.55 eV on average (19% of those formation energies) and up to 1.3. After two, a third round did so in 8 of 50 others, by 0.47 eV on average (23% of those formation energies) and up to 1.0. A state with fewer than two unpaired electrons had our DFT code's light search for lower electronic states, and its standard one lowered none of 180 such states. In 139 defects, VASP's r²SCAN levels on the same structures differed by 0.02 eV on average (0.8% of the first layer's HSE06 gap). In 73 cases drawn at random, a wider search from another seed found a passivated form over 0.1 eV lower in r²SCAN for 21, by up to 3.44 eV (74% of its binding energy). In 69 cases, VASP's r²SCAN binding energy on the same structures differed by 0.03 eV on average (0.5%).", "notes": ["The stack was built round an H atom at this site, so a larger passivant may have less room than one that was there as the insulator grew.", "In each charge the search preferred forms in which the passivant stays as a cap on that atom. One with other bonds can be lower.", "Bare: A level within about 1 eV of an edge of amorphous Si₃N₄ may be that of a carrier which the glass traps by itself, beside the defect.", "With the passivant: No other charge was run, as no form had an orbital at the defect that could take one in that range. This cell can't show a shallow level."], "conventions": "Edges, levels and orbitals count from each functional's own valence edge of amorphous Si₃N₄, where that layer comes nearest to the bare defect. A built-in field makes that edge vary with depth, which moves any energy that changes the charge. A binding energy is what it takes to remove the passivant, and a reaction energy is negative where passivation gives energy off. An energy at an edge or at mid-gap has the Fermi level there in amorphous Si₃N₄, and each defect in its lowest held charge. Atoms keep their numbers in the clean stack, added ones follow those, and z runs across the layers. Each near atom is at its periodic image nearest the defect, so a bond may cross the cell's edge. An IAO charge is an atom's charge in our DFT code's intrinsic atomic orbitals.", "band_edges_eV": {"HSE06": {"amorphous Si₃N₄": {"valence": 0.0, "conduction": 4.44}, "amorphous SiO₂": {"valence": -2.42, "conduction": 5.05}}, "HISS": {"amorphous Si₃N₄": {"valence": 0.0, "conduction": 5.27}, "amorphous SiO₂": {"valence": -2.64, "conduction": 5.9}}, "TASK": {"amorphous Si₃N₄": {"valence": 0.0, "conduction": 4.51}, "amorphous SiO₂": {"valence": -2.35, "conduction": 6.15}}, "r²SCAN": {"amorphous Si₃N₄": {"valence": 0.0, "conduction": 3.55}, "amorphous SiO₂": {"valence": -2.19, "conduction": 4.18}}}, "binding_energy_eV": {"against a free Cl atom": {"with both in charge 0": {"HSE06": 4.48, "HISS": 4.55, "r²SCAN": 4.62}, "at the valence edge": {"HSE06": 3.37, "HISS": 3.04, "r²SCAN": 4.21}, "at mid-gap": {"HSE06": 4.48, "HISS": 4.55, "r²SCAN": 4.62}, "at the conduction edge": {"HSE06": 2.81, "HISS": 2.7, "r²SCAN": 3.28}}}, "reaction_energy_at_mid-gap_eV": {"exchanging atoms with Cl₂ molecules": {"HSE06": -3.17, "HISS": -3.35, "r²SCAN": -3.33}, "from HCl, giving off 1/2 H₂": {"HSE06": -2.19, "HISS": -2.33, "r²SCAN": -2.36}}, "effect on the gap of amorphous Si₃N₄": {"bare, it has a deep level in the gap; with the passivant, it is neutral across the gap": ["HSE06", "HISS", "r²SCAN"]}, "lowest_held_charges_as_the_Fermi_level_rises_through_that_gap": {"bare": {"HSE06": ["+1", "0", "−1"], "HISS": ["+1", "0", "−1"], "TASK": ["+1", "0", "−1"], "r²SCAN": ["+1", "0", "−1"]}, "passivated": {"HSE06": ["0"], "HISS": ["0"], "r²SCAN": ["0"]}}, "charge_transition_levels_eV": {"bare": {"+1/0": {"HSE06": 1.11, "HISS": 1.52, "TASK": 0.49, "r²SCAN": 0.42}, "0/−1": {"HSE06": 2.78, "HISS": 3.42, "TASK": 2.61, "r²SCAN": 2.21}}, "passivated": "No deep level was found."}, "agreement_of_the_functionals": {"spread_of_the_binding_energy_at_mid-gap": "0.14 eV, or 3% of HSE06's binding energy", "all_give_the_reaction_with_the_elements_one_sign": true, "all_give_one_effect_on_the_gap": true}, "bare_at_mid-gap_in_HSE06": [{"charge": "0", "net_spin_moment_mu_B": 1, "atoms": [{"atom": "Si94", "bonds_angstrom": {"N82": 1.719, "N28": 1.722, "N33": 1.766}, "bond_angles_degrees": [97.6, 108.9, 111.4], "iao_charge": 1.12, "iao_charge_in_the_clean_stack": 1.28}], "largest_move_of_a_host_atom_angstrom": {"within 5 Å": 0.09, "beyond": 0.01}, "hirshfeld_spins": {"Si94": 0.65}, "hyperfine_couplings_MHz": [{"atom": "Si94", "isotope": "Si-29", "isotropic": -873.9, "principal_values": [-1010.9, -806.0, -804.7]}, {"atom": "N33", "isotope": "N-14", "isotropic": 34.1, "principal_values": [30.4, 30.8, 40.9]}, {"atom": "N28", "isotope": "N-14", "isotropic": 21.2, "principal_values": [18.3, 18.6, 26.6]}, {"atom": "N82", "isotope": "N-14", "isotropic": 20.0, "principal_values": [17.1, 17.4, 25.7]}], "localised_orbitals": [{"eV": 0.42, "spin": "up", "filling": 1.0, "share_on_the_near_atoms": 0.93, "largest_shares": {"Si94": 0.53, "N33": 0.09}}, {"eV": 3.48, "spin": "down", "filling": 0.0, "share_on_the_near_atoms": 0.92, "largest_shares": {"Si94": 0.55}}], "included_correction_for_periodic_images_eV": 0.0}], "passivated_in_HSE06": [{"charge": "0", "net_spin_moment_mu_B": 0, "atoms": [{"atom": "Cl265", "bonds_angstrom": {"Si94": 2.041}, "iao_charge": -0.26}, {"atom": "Si94", "bonds_angstrom": {"N28": 1.7, "N82": 1.701, "N33": 1.739, "Cl265": 2.041}, "bond_angles_degrees": [99.8, 106.4, 109.6, 111.0, 114.1, 115.0], "iao_charge": 1.41, "iao_charge_in_the_clean_stack": 1.28}], "new_bonds_angstrom": {"Si94–Cl265": 2.04}, "largest_move_of_a_host_atom_angstrom": {"within 5 Å": 0.16, "beyond": 0.08}, "included_correction_for_periodic_images_eV": 0.0, "near_atoms_angstrom": {"Cl265": [-0.78, -0.35, -0.55], "Si94": [0.78, 0.35, 0.55], "N33": [1.95, -0.95, 0.62], "N28": [1.68, 1.5, -0.31], "N82": [0.36, 0.98, 2.08], "H89": [0.17, -2.3, -1.21], "O196": [-2.25, 1.6, 0.77], "Si151": [2.34, -1.48, -1.02], "H83": [0.85, 1.86, 2.19], "N88": [1.08, -2.45, -1.62], "O209": [-1.78, -0.42, 2.7], "Si111": [2.32, 1.41, -1.91], "Si110": [-0.82, 0.78, 3.3], "N27": [2.66, -0.25, -2.26], "Si109": [3.23, -0.58, 1.72], "Si128": [3.25, 2.03, 0.26], "Si106": [-3.39, 1.97, -0.36], "N64": [-3.63, 0.98, -1.74], "N72": [4.1, 0.83, 1.19]}}], "higher_forms_with_the_passivant": {"charge 0": {"r²SCAN": [{"eV_higher": 0.81, "net_spin_moment_mu_B": 0, "new_bonds_angstrom": {"N42–H83": 1.03, "Si94–Cl265": 2.09}, "broken_bonds_angstrom": {"N82–H83": 2.05}}]}}, "run_times": ["r²SCAN relaxation in our DFT code, 10 runs (263 to 264 atoms): 37 to 135 s each on 16 vCPUs (AMD EPYC, Intel Xeon, Intel Xeon 6975P-C, Intel Xeon Platinum 8488C).", "search of the defect's forms with the learned potential PET-MAD, 3 runs (263 to 264 atoms): 182 to 572 s each on 16 vCPUs (AMD EPYC).", "r²SCAN single point with a search for lower states in our DFT code, 5 runs (263 to 264 atoms): 89 to 247 s each on 16 vCPUs (AMD EPYC, Intel Xeon).", "r²SCAN rough single points on the proposed forms in our DFT code, 3 runs (263 to 264 atoms): 17 to 85 s each on 16 vCPUs (AMD EPYC).", "HSE06 relaxation in our DFT code (264 atoms): 22 s on one H200.", "HSE06 single point with a search for lower states in our DFT code, 4 runs (263 to 264 atoms): 28 to 32 s each on one H200.", "HSE06 relaxation in our DFT code, 4 runs (263 to 264 atoms): 174 to 485 s each on 16 vCPUs (AMD EPYC, Intel Xeon).", "HISS single point with a search for lower states in our DFT code (263 atoms): 49 s on one H100.", "HISS single point with a search for lower states in our DFT code, 3 runs (263 to 264 atoms): 43 to 62 s each on one H200.", "TASK single point with a search for lower states in our DFT code, 4 runs (263 to 264 atoms): 89 to 136 s each on 16 vCPUs (AMD EPYC).", "relaxations with a learned potential, and not DFT, 2 runs (264 atoms): 7 to 15 s each on one shared H100.", "HSE06 single point with a search for lower states in our DFT code (264 atoms): 916 s on 32 vCPUs (AMD EPYC 9755).", "HISS single point with a search for lower states in our DFT code (264 atoms): 2,035 s on 32 vCPUs (Intel Xeon)."]}